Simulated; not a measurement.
{"formula": "CaCl2·2H2O", "space_group": "Pbcn", "property": "infrared spectrum", "method": {"name": "r²SCAN+rVV10, from the harmonic vibrations at Γ and the Born charges, with the response to a field in r²SCAN", "program": "dft", "known_error": "In our tests of r²SCAN on 200 measured infrared and Raman lines of 41 crystals, half of the frequencies were within 1.6% and nine in ten within 7%, soft ones worst, but no intensity was compared with a measurement."}, "notes": ["By symmetry, the optical modes are 13Ag + 14B1g + 13B2g + 14B3g, seen in Raman spectra alone; 13B1u + 12B2u + 13B3u, seen in infrared spectra alone; and 13Au, seen in neither.", "Only a few kinds of bond are examined in naming a mode's motion, so it may also stretch others.", "The lines are at their harmonic, transverse frequencies. Stability away from Γ wasn't calculated. Intensities are areas, averaged over directions and for a mole of the formula as it's written. A relative one has the largest as 100, and is null where symmetry forbids the line. Brackets give the direction of the field that is absorbed. Only the main shares of the kinetic energy are given.", "Harmonic stretches of bonds to H lie several per cent above the real ones.", "The remaining notes are on the crystal's structure and ground state.", "A real form can lie above another if it is made at high pressure or temperature. DFT can also misrank two forms, as r²SCAN puts rutile above anatase, and hcp Co above bcc.", "The gap in r²SCAN+rVV10 is typically 20 to 30% too narrow, by our tests."], "caution": "Some of these results are doubtful; see the notes after them.", "structure": {"cell": {"a": 5.85, "b": 7.326, "c": 11.83}, "sites": [["Ca", "4c", 0, 0.2389, 0.25], ["O", "8d", 0.2258, 0.2809, 0.611], ["H", "8d", 0.0795, 0.2172, 0.6123], ["H", "8d", 0.2695, 0.1508, 0.0405], ["Cl", "8d", 0.218, 0.0337, 0.8693]], "relaxed_in": "r²SCAN+rVV10", "starting_structure": "a measured one from the Crystallography Open Database"}, "values": {"infrared_active_lines": 38, "strongest_line_cm-1": 3609, "its_intensity_km_per_mol": 1479, "total_intensity_km_per_mol": 6250, "highest_polar_longitudinal_frequency_cm-1": 3660, "lines": [{"frequency_cm-1": 26, "symmetry": "B1g", "relative_intensity": null, "raman_active": true, "kinetic_energy": "Cl 46%, Ca 28%, O 23%"}, {"frequency_cm-1": 50, "symmetry": "Ag", "relative_intensity": null, "raman_active": true, "kinetic_energy": "Cl 50%, Ca 38%"}, {"frequency_cm-1": 65, "symmetry": "B2g", "relative_intensity": null, "raman_active": true, "kinetic_energy": "O 53%, Cl 35%", "motion": "shifts H₂O groups"}, {"frequency_cm-1": 73, "symmetry": "B1u (∥ c)", "relative_intensity": 0, "raman_active": false, "kinetic_energy": "Cl 52%, O 43%"}, {"frequency_cm-1": 73, "symmetry": "B3g", "relative_intensity": null, "raman_active": true, "kinetic_energy": "Cl 76%, O 16%"}, {"frequency_cm-1": 74, "symmetry": "Au", "relative_intensity": null, "raman_active": false, "kinetic_energy": "O 64%, Cl 24%", "motion": "shifts H₂O groups"}, {"frequency_cm-1": 82, "symmetry": "Ag", "relative_intensity": null, "raman_active": true, "kinetic_energy": "O 60%, Cl 25%", "motion": "shifts H₂O groups"}, {"frequency_cm-1": 85, "symmetry": "B2u (∥ b)", "relative_intensity": 2, "raman_active": false, "kinetic_energy": "O 43%, Cl 32%, Ca 23%"}, {"frequency_cm-1": 85, "symmetry": "B1u (∥ c)", "relative_intensity": 0, "raman_active": false, "kinetic_energy": "O 47%, Cl 29%, Ca 19%"}, {"frequency_cm-1": 87, "symmetry": "B3g", "relative_intensity": null, "raman_active": true, "kinetic_energy": "O 57%, Ca 22%", "motion": "shifts H₂O groups"}, {"frequency_cm-1": 89, "symmetry": "B3u (∥ a)", "relative_intensity": 0, "raman_active": false, "kinetic_energy": "O 56%, Ca 25%, Cl 15%", "motion": "shifts H₂O groups"}, {"frequency_cm-1": 89, "symmetry": "Au", "relative_intensity": null, "raman_active": false, "kinetic_energy": "Cl 66%, O 29%"}, {"frequency_cm-1": 90, "symmetry": "B1g", "relative_intensity": null, "raman_active": true, "kinetic_energy": "O 74%", "motion": "shifts H₂O groups"}, {"frequency_cm-1": 95, "symmetry": "B1g", "relative_intensity": null, "raman_active": true, "kinetic_energy": "Cl 42%, Ca 38%, O 19%"}, {"frequency_cm-1": 101, "symmetry": "B3u (∥ a)", "relative_intensity": 0, "raman_active": false, "kinetic_energy": "O 54%, Ca 27%", "motion": "shifts H₂O groups"}, {"frequency_cm-1": 104, "symmetry": "Ag", "relative_intensity": null, "raman_active": true, "kinetic_energy": "Cl 66%, O 27%"}, {"frequency_cm-1": 107, "symmetry": "B2g", "relative_intensity": null, "raman_active": true, "kinetic_energy": "O 57%, Cl 35%", "motion": "shifts H₂O groups"}, {"frequency_cm-1": 107, "symmetry": "B3g", "relative_intensity": null, "raman_active": true, "kinetic_energy": "O 47%, Cl 32%, Ca 18%"}, {"frequency_cm-1": 110, "symmetry": "B3u (∥ a)", "relative_intensity": 1, "raman_active": false, "kinetic_energy": "Cl 74%"}, {"frequency_cm-1": 113, "symmetry": "B2u (∥ b)", "relative_intensity": 0, "raman_active": false, "kinetic_energy": "Cl 52%, O 42%"}, {"frequency_cm-1": 119, "symmetry": "B2g", "relative_intensity": null, "raman_active": true, "kinetic_energy": "Cl 75%"}, {"frequency_cm-1": 121, "symmetry": "B3g", "relative_intensity": null, "raman_active": true, "kinetic_energy": "Cl 43%, Ca 34%, O 20%"}, {"frequency_cm-1": 123, "symmetry": "B1g", "relative_intensity": null, "raman_active": true, "kinetic_energy": "Cl 50%, Ca 24%, O 22%"}, {"frequency_cm-1": 128, "symmetry": "B1u (∥ c)", "relative_intensity": 0, "raman_active": false, "kinetic_energy": "O 37%, Ca 30%, Cl 29%"}, {"frequency_cm-1": 128, "symmetry": "Au", "relative_intensity": null, "raman_active": false, "kinetic_energy": "Cl 55%, O 26%"}, {"frequency_cm-1": 136, "symmetry": "B1g", "relative_intensity": null, "raman_active": true, "kinetic_energy": "Cl 62%, O 21%"}, {"frequency_cm-1": 143, "symmetry": "Ag", "relative_intensity": null, "raman_active": true, "kinetic_energy": "Cl 62%, O 32%"}, {"frequency_cm-1": 149, "symmetry": "B2u (∥ b)", "relative_intensity": 0, "raman_active": false, "kinetic_energy": "Cl 73%, O 22%"}, {"frequency_cm-1": 160, "symmetry": "B3g", "relative_intensity": null, "raman_active": true, "kinetic_energy": "O 51%, Cl 39%", "motion": "shifts H₂O groups"}, {"frequency_cm-1": 164, "symmetry": "B3u (∥ a)", "relative_intensity": 3, "raman_active": false, "kinetic_energy": "Cl 75%, Ca 19%"}, {"frequency_cm-1": 168, "symmetry": "B1u (∥ c)", "relative_intensity": 0, "raman_active": false, "kinetic_energy": "Cl 80%"}, {"frequency_cm-1": 179, "symmetry": "B3u (∥ a)", "relative_intensity": 0, "raman_active": false, "kinetic_energy": "O 64%, Cl 18%", "motion": "shifts H₂O groups"}, {"frequency_cm-1": 182, "symmetry": "B3g", "relative_intensity": null, "raman_active": true, "kinetic_energy": "Cl 71%, O 24%"}, {"frequency_cm-1": 182, "symmetry": "Au", "relative_intensity": null, "raman_active": false, "kinetic_energy": "O 54%, Cl 33%", "motion": "shifts H₂O groups"}, {"frequency_cm-1": 184, "symmetry": "Ag", "relative_intensity": null, "raman_active": true, "kinetic_energy": "O 50%, Cl 38%", "motion": "shifts H₂O groups"}, {"frequency_cm-1": 195, "symmetry": "B2g", "relative_intensity": null, "raman_active": true, "kinetic_energy": "Cl 51%, O 40%"}, {"frequency_cm-1": 197, "symmetry": "B2u (∥ b)", "relative_intensity": 0, "raman_active": false, "kinetic_energy": "O 43%, Cl 36%"}, {"frequency_cm-1": 199, "symmetry": "B1u (∥ c)", "relative_intensity": 5, "raman_active": false, "kinetic_energy": "O 45%, Cl 43%"}, {"frequency_cm-1": 200, "symmetry": "B1g", "relative_intensity": null, "raman_active": true, "kinetic_energy": "O 52%, Cl 36%", "motion": "shifts H₂O groups"}, {"frequency_cm-1": 208, "symmetry": "Au", "relative_intensity": null, "raman_active": false, "kinetic_energy": "Ca 57%, Cl 41%"}, {"frequency_cm-1": 210, "symmetry": "B2g", "relative_intensity": null, "raman_active": true, "kinetic_energy": "Ca 55%, Cl 26%"}, {"frequency_cm-1": 216, "symmetry": "B2g", "relative_intensity": null, "raman_active": true, "kinetic_energy": "Cl 70%, Ca 20%"}, {"frequency_cm-1": 222, "symmetry": "Au", "relative_intensity": null, "raman_active": false, "kinetic_energy": "Cl 77%"}, {"frequency_cm-1": 223, "symmetry": "Ag", "relative_intensity": null, "raman_active": true, "kinetic_energy": "Cl 54%, Ca 43%"}, {"frequency_cm-1": 228, "symmetry": "B2u (∥ b)", "relative_intensity": 12, "raman_active": false, "kinetic_energy": "Cl 56%, Ca 35%"}, {"frequency_cm-1": 236, "symmetry": "B1u (∥ c)", "relative_intensity": 7, "raman_active": false, "kinetic_energy": "Ca 73%, Cl 17%"}, {"frequency_cm-1": 244, "symmetry": "B1g", "relative_intensity": null, "raman_active": true, "kinetic_energy": "Cl 55%, Ca 45%"}, {"frequency_cm-1": 244, "symmetry": "B3u (∥ a)", "relative_intensity": 7, "raman_active": false, "kinetic_energy": "Cl 54%, Ca 43%"}, {"frequency_cm-1": 261, "symmetry": "B3g", "relative_intensity": null, "raman_active": true, "kinetic_energy": "Ca 70%, Cl 21%"}, {"frequency_cm-1": 327, "symmetry": "Au", "relative_intensity": null, "raman_active": false, "kinetic_energy": "O 86%", "motion": "shifts H₂O groups"}, {"frequency_cm-1": 329, "symmetry": "B2g", "relative_intensity": null, "raman_active": true, "kinetic_energy": "O 82%", "motion": "shifts H₂O groups"}, {"frequency_cm-1": 329, "symmetry": "Ag", "relative_intensity": null, "raman_active": true, "kinetic_energy": "O 85%", "motion": "shifts H₂O groups"}, {"frequency_cm-1": 330, "symmetry": "B2u (∥ b)", "relative_intensity": 0, "raman_active": false, "kinetic_energy": "O 88%", "motion": "shifts H₂O groups"}, {"frequency_cm-1": 380, "symmetry": "B1g", "relative_intensity": null, "raman_active": true, "kinetic_energy": "O 48%, Ca 36%, H 15%"}, {"frequency_cm-1": 382, "symmetry": "B3u (∥ a)", "relative_intensity": 3, "raman_active": false, "kinetic_energy": "O 51%, Ca 36%", "motion": "shifts H₂O groups"}, {"frequency_cm-1": 393, "symmetry": "B1u (∥ c)", "relative_intensity": 4, "raman_active": false, "kinetic_energy": "O 51%, Ca 38%", "motion": "shifts H₂O groups"}, {"frequency_cm-1": 397, "symmetry": "B3g", "relative_intensity": null, "raman_active": true, "kinetic_energy": "O 43%, Ca 40%"}, {"frequency_cm-1": 420, "symmetry": "B3u (∥ a)", "relative_intensity": 0, "raman_active": false, "kinetic_energy": "H 94%", "motion": "turns H₂O groups"}, {"frequency_cm-1": 426, "symmetry": "B3g", "relative_intensity": null, "raman_active": true, "kinetic_energy": "H 90%", "motion": "turns H₂O groups"}, {"frequency_cm-1": 426, "symmetry": "Ag", "relative_intensity": null, "raman_active": true, "kinetic_energy": "H 92%", "motion": "turns H₂O groups"}, {"frequency_cm-1": 428, "symmetry": "B1g", "relative_intensity": null, "raman_active": true, "kinetic_energy": "H 91%", "motion": "turns H₂O groups"}, {"frequency_cm-1": 441, "symmetry": "Au", "relative_intensity": null, "raman_active": false, "kinetic_energy": "H 97%", "motion": "turns H₂O groups"}, {"frequency_cm-1": 446, "symmetry": "B2g", "relative_intensity": null, "raman_active": true, "kinetic_energy": "H 97%", "motion": "turns H₂O groups"}, {"frequency_cm-1": 454, "symmetry": "B1u (∥ c)", "relative_intensity": 12, "raman_active": false, "kinetic_energy": "H 91%", "motion": "turns H₂O groups"}, {"frequency_cm-1": 485, "symmetry": "B2u (∥ b)", "relative_intensity": 26, "raman_active": false, "kinetic_energy": "H 93%", "motion": "turns H₂O groups"}, {"frequency_cm-1": 501, "symmetry": "B1u (∥ c)", "relative_intensity": 0, "raman_active": false, "kinetic_energy": "H 95%", "motion": "turns H₂O groups"}, {"frequency_cm-1": 501, "symmetry": "B3u (∥ a)", "relative_intensity": 8, "raman_active": false, "kinetic_energy": "H 92%", "motion": "turns H₂O groups"}, {"frequency_cm-1": 502, "symmetry": "B1g", "relative_intensity": null, "raman_active": true, "kinetic_energy": "H 90%", "motion": "turns H₂O groups"}, {"frequency_cm-1": 504, "symmetry": "B3g", "relative_intensity": null, "raman_active": true, "kinetic_energy": "H 94%", "motion": "turns H₂O groups"}, {"frequency_cm-1": 505, "symmetry": "B2u (∥ b)", "relative_intensity": 10, "raman_active": false, "kinetic_energy": "H 97%", "motion": "turns H₂O groups"}, {"frequency_cm-1": 514, "symmetry": "Ag", "relative_intensity": null, "raman_active": true, "kinetic_energy": "H 98%", "motion": "turns H₂O groups"}, {"frequency_cm-1": 517, "symmetry": "Au", "relative_intensity": null, "raman_active": false, "kinetic_energy": "H 91%", "motion": "turns H₂O groups"}, {"frequency_cm-1": 519, "symmetry": "B2g", "relative_intensity": null, "raman_active": true, "kinetic_energy": "H 91%", "motion": "turns H₂O groups"}, {"frequency_cm-1": 533, "symmetry": "B1u (∥ c)", "relative_intensity": 3, "raman_active": false, "kinetic_energy": "H 91%", "motion": "turns H₂O groups"}, {"frequency_cm-1": 552, "symmetry": "B2u (∥ b)", "relative_intensity": 0, "raman_active": false, "kinetic_energy": "H 95%", "motion": "turns H₂O groups"}, {"frequency_cm-1": 561, "symmetry": "B3u (∥ a)", "relative_intensity": 6, "raman_active": false, "kinetic_energy": "H 92%", "motion": "turns H₂O groups"}, {"frequency_cm-1": 570, "symmetry": "B1g", "relative_intensity": null, "raman_active": true, "kinetic_energy": "H 92%", "motion": "turns H₂O groups"}, {"frequency_cm-1": 573, "symmetry": "B3g", "relative_intensity": null, "raman_active": true, "kinetic_energy": "H 91%", "motion": "turns H₂O groups"}, {"frequency_cm-1": 573, "symmetry": "Ag", "relative_intensity": null, "raman_active": true, "kinetic_energy": "H 94%", "motion": "turns H₂O groups"}, {"frequency_cm-1": 575, "symmetry": "Au", "relative_intensity": null, "raman_active": false, "kinetic_energy": "H 91%", "motion": "turns H₂O groups"}, {"frequency_cm-1": 598, "symmetry": "B2g", "relative_intensity": null, "raman_active": true, "kinetic_energy": "H 91%", "motion": "turns H₂O groups"}, {"frequency_cm-1": 1618, "symmetry": "B3u (∥ a)", "relative_intensity": 4, "raman_active": false, "kinetic_energy": "H 93%", "motion": "bends H₂O groups"}, {"frequency_cm-1": 1619, "symmetry": "B3g", "relative_intensity": null, "raman_active": true, "kinetic_energy": "H 93%", "motion": "bends H₂O groups"}, {"frequency_cm-1": 1623, "symmetry": "Ag", "relative_intensity": null, "raman_active": true, "kinetic_energy": "H 93%", "motion": "bends H₂O groups"}, {"frequency_cm-1": 1624, "symmetry": "Au", "relative_intensity": null, "raman_active": false, "kinetic_energy": "H 93%", "motion": "bends H₂O groups"}, {"frequency_cm-1": 1633, "symmetry": "B1u (∥ c)", "relative_intensity": 5, "raman_active": false, "kinetic_energy": "H 93%", "motion": "bends H₂O groups"}, {"frequency_cm-1": 1637, "symmetry": "B1g", "relative_intensity": null, "raman_active": true, "kinetic_energy": "H 93%", "motion": "bends H₂O groups"}, {"frequency_cm-1": 1640, "symmetry": "B2u (∥ b)", "relative_intensity": 0, "raman_active": false, "kinetic_energy": "H 93%", "motion": "bends H₂O groups"}, {"frequency_cm-1": 1642, "symmetry": "B2g", "relative_intensity": null, "raman_active": true, "kinetic_energy": "H 93%", "motion": "bends H₂O groups"}, {"frequency_cm-1": 3524, "symmetry": "B1g", "relative_intensity": null, "raman_active": true, "kinetic_energy": "H 96%", "motion": "stretches O–H symmetrically"}, {"frequency_cm-1": 3527, "symmetry": "B2g", "relative_intensity": null, "raman_active": true, "kinetic_energy": "H 96%", "motion": "stretches O–H symmetrically"}, {"frequency_cm-1": 3527, "symmetry": "B1u (∥ c)", "relative_intensity": 24, "raman_active": false, "kinetic_energy": "H 96%", "motion": "stretches O–H symmetrically"}, {"frequency_cm-1": 3528, "symmetry": "B2u (∥ b)", "relative_intensity": 17, "raman_active": false, "kinetic_energy": "H 96%", "motion": "stretches O–H symmetrically"}, {"frequency_cm-1": 3531, "symmetry": "Ag", "relative_intensity": null, "raman_active": true, "kinetic_energy": "H 96%", "motion": "stretches O–H"}, {"frequency_cm-1": 3537, "symmetry": "B3g", "relative_intensity": null, "raman_active": true, "kinetic_energy": "H 96%", "motion": "stretches O–H"}, {"frequency_cm-1": 3538, "symmetry": "B3u (∥ a)", "relative_intensity": 85, "raman_active": false, "kinetic_energy": "H 95%", "motion": "stretches O–H"}, {"frequency_cm-1": 3543, "symmetry": "Au", "relative_intensity": null, "raman_active": false, "kinetic_energy": "H 95%", "motion": "stretches O–H"}, {"frequency_cm-1": 3581, "symmetry": "Ag", "relative_intensity": null, "raman_active": true, "kinetic_energy": "H 93%", "motion": "stretches O–H antisymmetrically"}, {"frequency_cm-1": 3582, "symmetry": "B3g", "relative_intensity": null, "raman_active": true, "kinetic_energy": "H 93%", "motion": "stretches O–H antisymmetrically"}, {"frequency_cm-1": 3582, "symmetry": "B3u (∥ a)", "relative_intensity": 23, "raman_active": false, "kinetic_energy": "H 93%", "motion": "stretches O–H antisymmetrically"}, {"frequency_cm-1": 3584, "symmetry": "Au", "relative_intensity": null, "raman_active": false, "kinetic_energy": "H 93%", "motion": "stretches O–H"}, {"frequency_cm-1": 3605, "symmetry": "B1g", "relative_intensity": null, "raman_active": true, "kinetic_energy": "H 93%", "motion": "stretches O–H antisymmetrically"}, {"frequency_cm-1": 3609, "symmetry": "B1u (∥ c)", "relative_intensity": 100, "raman_active": false, "kinetic_energy": "H 93%", "motion": "stretches O–H antisymmetrically"}, {"frequency_cm-1": 3610, "symmetry": "B2g", "relative_intensity": null, "raman_active": true, "kinetic_energy": "H 93%", "motion": "stretches O–H antisymmetrically"}, {"frequency_cm-1": 3643, "symmetry": "B2u (∥ b)", "relative_intensity": 51, "raman_active": false, "kinetic_energy": "H 93%", "motion": "stretches O–H antisymmetrically"}]}, "ground_state": {"method": "r²SCAN+rVV10", "program": "dft", "energy_above_hull_meV_per_atom": 18, "magnetic_order": "none"}, "notes_on_the_results": {"notes": ["The second strongest line, at 3538 cm⁻¹, is 85% as strong as the strongest, so a small error could make them change places.", "The Born charges, as means over directions and each element's atoms, are 2.31 for Ca, −1.14 for O, 0.57 for H and −1.14 for Cl. A line's dipole needn't follow from the mean Born charges, since their principal values run from −1.36 to −0.84 for O and from 0.25 to 1.06 for H.", "The lowest vibration at Γ, at 26 cm⁻¹, is too near zero to tell whether the crystal would distort.", "The remaining notes are on the crystal's structure and ground state.", "The crystal lies 18 meV per atom above another structure of this formula, one built by analogy with a form of SrO₂H₄Cl₂, in space group C2/c."]}, "run_times": {"this_property": ["r²SCAN+rVV10 finite-difference Γ-point phonons with their ground state (36 atoms, 16 k-points): 2.4 min on 16 vCPUs (AMD EPYC).", "r²SCAN DFPT permittivity and Born charges with their ground state (36 atoms, 16 k-points, further k-points of its own for the field's response): 14 s on 16 vCPUs (AMD EPYC).", "Together these used 42 vCPU-minutes."]}}